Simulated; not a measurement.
{"material": "amorphous Er₀.₇Hf₀.₃O₁.₆₅ on 3C-SiC", "family": "amorphous insulators on silicon, germanium and other cubic channels", "design": {"channel": "3C-SiC", "host": "Er", "guest": "Hf", "share": 0.3, "nitrogen": 0}, "what": "one cell of amorphous Er₀.₇Hf₀.₃O₁.₆₅", "formula": "Er26Hf11O61", "method": "Quenched from the melt with the learned potential PET-MAD, which also gave the vibrations, and relaxed with its cell in r²SCAN (our DFT code). The gap with vibrations is from one snapshot, so its difference from the gap at rest is noisy. A gap is at Γ. It passes over one filled level for every 20 anions, and up to as many empty ones that are spread over fewer than ten atoms. The optical permittivity is from r²SCAN in VASP.", "check_against_measurements": {"summary": "This method failed its check, against internal photoemission from one group on 12 channels and photoemission from seven groups on silicon. Between channels, a change in the insulator's conduction edge over the channel's valence edge was 0.68 eV off (root mean square), where 0.5 was allowed and predicting no change gives 0.70. A change of insulator was 0.69 eV off for electrons, against 0.64, and 0.87 for holes, against 0.92. Without silica, both were about twice as far off as predicting no change. Against internal photoemission, the conduction edges of insulators other than silica lay 0.5 eV too low on silicon, on average, and 0.5 eV too high on germanium. Barriers for holes were 0.7 eV too high on average, and Al₂O₃'s and HfO₂'s on silicon 0.9 to 2.3 eV too high. Nine of the alloy channels weren't compared, SiGe among them. The channel's gap, which the barrier for electrons subtracts, is unchecked, as are the density, the permittivity and the bonds.", "properties": {}}, "known_limit": "Where our DFT code holds a lanthanide's 4f shell in the core, it uses pslibrary's PAW files with an added f projector. That projector was set by agreement with VASP, so a repeat in VASP isn't wholly independent.", "caveats": ["The learned potential treated Er as Y. DFT has Er with its 4f shell in the core, so the edges leave out any 4f levels.", "By our own rule, a cell is partly crystallised if its cations' strongest Bragg peak is over half a perfect crystal's. Glassy ones have 0.15 to 0.4 of it, and some lie between.", "The hybrid's gaps of these glasses can miss those of real films by about 2 eV either way. Silica's is 9.9 eV against a measured 8.9 (Afanas'ev and Stesmans, 2000)."], "quench_ps": 14.1, "partly_crystallised": false, "density_g_cm3": 9.083, "optical_permittivity_zz": 3.938, "gap_ev": {"r2scan": 4.555, "hse06": 5.578, "dielectric_dependent_pbe0": 6.355, "dielectric_dependent_pbe0_with_vibrations": 6.134}, "cations": {"Er": {"anions_around": 6.538, "median_bond_angstrom": 2.265}, "Hf": {"anions_around": 6.091, "median_bond_angstrom": 2.1}}, "largest_force_left_ev_angstrom": 0.038, "structure_from_learned_potential": {"lattice_angstrom": [[11.195, 0.0, 0.0], [0.0, 11.195, 0.0], [0.0, 0.0, 11.195]], "sites_fractional": [["O", 0.742, 0.4215, 0.1247], ["Er", 0.3385, 0.0713, 0.449], ["Er", 0.4825, 0.8826, 0.9604], ["Er", 0.4653, 0.2443, 0.2352], ["O", 0.4467, 0.3077, 0.7748], ["O", 0.6545, 0.1873, 0.849], ["Hf", 0.9743, 0.3387, 0.5702], ["Er", 0.0911, 0.8972, 0.3329], ["Er", 0.4478, 0.8473, 0.3064], ["Hf", 0.4128, 0.5157, 0.4338], ["O", 0.1729, 0.1652, 0.7345], ["O", 0.2905, 0.4874, 0.2996], ["Er", 0.5888, 0.5309, 0.1715], ["Er", 0.0417, 0.0445, 0.6019], ["O", 0.6096, 0.7662, 0.6105], ["O", 0.946, 0.5843, 0.2987], ["O", 0.833, 0.7378, 0.4561], ["O", 0.4375, 0.0494, 0.8573], ["Er", 0.7237, 0.7121, 0.9073], ["O", 0.868, 0.3765, 0.8663], ["Er", 0.7728, 0.9493, 0.4956], ["Er", 0.2353, 0.7833, 0.5784], ["O", 0.0747, 0.2224, 0.47], ["O", 0.2733, 0.9209, 0.2685], ["O", 0.8783, 0.3415, 0.3849], ["Hf", 0.2833, 0.6872, 0.9126], ["O", 0.1214, 0.0747, 0.9513], ["O", 0.533, 0.3922, 0.3421], ["O", 0.4425, 0.1167, 0.6048], ["Er", 0.7712, 0.2612, 0.0083], ["O", 0.3048, 0.5485, 0.7939], ["O", 0.2842, 0.2171, 0.3163], ["Hf", 0.9048, 0.4253, 0.2057], ["O", 0.281, 0.8719, 0.9835], ["O", 0.7163, 0.5639, 0.3321], ["O", 0.6675, 0.0496, 0.6413], ["Er", 0.6557, 0.0239, 0.2213], ["O", 0.6535, 0.8479, 0.3569], ["O", 0.8158, 0.9343, 0.163], ["O", 0.0962, 0.3874, 0.2278], ["Hf", 0.6489, 0.6877, 0.4517], ["Er", 0.9644, 0.9627, 0.0482], ["O", 0.6094, 0.1779, 0.1016], ["O", 0.9763, 0.5309, 0.0764], ["O", 0.8942, 0.1207, 0.9257], ["Er", 0.1138, 0.6246, 0.2048], ["O", 0.935, 0.1948, 0.6828], ["O", 0.1176, 0.9014, 0.7235], ["Er", 0.2688, 0.3693, 0.712], ["O", 0.0166, 0.7928, 0.1712], ["O", 0.4577, 0.3961, 0.0876], ["Hf", 0.0389, 0.2185, 0.8471], ["O", 0.0495, 0.6957, 0.6207], ["O", 0.523, 0.9042, 0.1387], ["O", 0.495, 0.6539, 0.3331], ["O", 0.1398, 0.3442, 0.9345], ["O", 0.3169, 0.3776, 0.5194], ["O", 0.183, 0.9623, 0.4999], ["Er", 0.6997, 0.3999, 0.4442], ["O", 0.123, 0.711, 0.3974], ["O", 0.7015, 0.6784, 0.0934], ["O", 0.8869, 0.9219, 0.6667], ["O", 0.951, 0.9918, 0.4343], ["O", 0.4064, 0.8854, 0.4981], ["Er", 0.2544, 0.3879, 0.0921], ["Er", 0.5061, 0.9269, 0.6622], ["Er", 0.2387, 0.0381, 0.1189], ["Hf", 0.1876, 0.3538, 0.382], ["O", 0.1037, 0.7009, 0.8693], ["Er", 0.0319, 0.5151, 0.8949], ["Hf", 0.5741, 0.2086, 0.6886], ["O", 0.0786, 0.4641, 0.4845], ["Er", 0.9306, 0.1555, 0.3183], ["O", 0.8795, 0.8523, 0.9014], ["Er", 0.8235, 0.7434, 0.2282], ["O", 0.7501, 0.1065, 0.3733], ["Er", 0.7763, 0.014, 0.8036], ["O", 0.5749, 0.5368, 0.5377], ["O", 0.3577, 0.8121, 0.7455], ["Er", 0.4805, 0.6293, 0.7132], ["O", 0.4663, 0.6906, 0.9254], ["O", 0.0652, 0.3889, 0.719], ["O", 0.643, 0.5541, 0.8066], ["O", 0.3527, 0.6278, 0.5558], ["O", 0.6891, 0.334, 0.6338], ["O", 0.9012, 0.2504, 0.1499], ["Hf", 0.9833, 0.785, 0.762], ["O", 0.0634, 0.0463, 0.2028], ["O", 0.4851, 0.0674, 0.3201], ["O", 0.2311, 0.5812, 0.0468], ["Er", 0.4799, 0.2237, 0.9508], ["Hf", 0.9788, 0.6206, 0.4767], ["Er", 0.2495, 0.9998, 0.8235], ["O", 0.3342, 0.1974, 0.0768], ["O", 0.6378, 0.8778, 0.8418], ["O", 0.8755, 0.6211, 0.8], ["O", 0.8582, 0.4914, 0.577], ["Hf", 0.7781, 0.468, 0.7421]]}, "structure_after_r2scan": {"lattice_angstrom": [[11.401, -0.132, 0.065], [-0.132, 10.568, 0.088], [0.065, 0.088, 11.061]], "sites_fractional": [["O", 0.7477, 0.4209, 0.125], ["Er", 0.3351, 0.0694, 0.4557], ["Er", 0.4943, 0.9076, 0.9655], ["Er", 0.4439, 0.2492, 0.2281], ["O", 0.4512, 0.3423, 0.7577], ["O", 0.6606, 0.208, 0.8529], ["Hf", 0.9812, 0.3368, 0.565], ["Er", 0.0963, 0.9031, 0.3343], ["Er", 0.4427, 0.8421, 0.3034], ["Hf", 0.4247, 0.4813, 0.436], ["O", 0.1799, 0.1859, 0.7302], ["O", 0.3266, 0.4358, 0.283], ["Er", 0.6012, 0.5299, 0.1796], ["Er", 0.0374, 0.0394, 0.5971], ["O", 0.5953, 0.7361, 0.6266], ["O", 0.9397, 0.5977, 0.2988], ["O", 0.825, 0.7354, 0.4653], ["O", 0.456, 0.0746, 0.8459], ["Er", 0.7229, 0.711, 0.908], ["O", 0.8776, 0.3686, 0.872], ["Er", 0.7682, 0.9492, 0.5017], ["Er", 0.2413, 0.7585, 0.5655], ["O", 0.0689, 0.2085, 0.4605], ["O", 0.271, 0.9035, 0.2553], ["O", 0.8904, 0.342, 0.3781], ["Hf", 0.2857, 0.7084, 0.902], ["O", 0.1243, 0.0824, 0.9559], ["O", 0.5468, 0.3694, 0.3393], ["O", 0.4299, 0.0989, 0.6146], ["Er", 0.7728, 0.2553, 0.0139], ["O", 0.3026, 0.5405, 0.8161], ["O", 0.2645, 0.1831, 0.2955], ["Hf", 0.9079, 0.4324, 0.2004], ["O", 0.2992, 0.8966, 0.9788], ["O", 0.7167, 0.5541, 0.3387], ["O", 0.6551, 0.0372, 0.6442], ["Er", 0.6469, 0.036, 0.2358], ["O", 0.6506, 0.8491, 0.3662], ["O", 0.8206, 0.9757, 0.1842], ["O", 0.1088, 0.4173, 0.219], ["Hf", 0.6454, 0.6734, 0.4603], ["Er", 0.9636, 0.9754, 0.0512], ["O", 0.599, 0.1841, 0.1038], ["O", 0.976, 0.5495, 0.0705], ["O", 0.8936, 0.1207, 0.9271], ["Er", 0.1045, 0.6428, 0.1929], ["O", 0.9352, 0.1903, 0.6831], ["O", 0.0919, 0.9383, 0.7545], ["Er", 0.2611, 0.3827, 0.6903], ["O", 0.0017, 0.8085, 0.1744], ["O", 0.4687, 0.419, 0.0765], ["Hf", 0.0424, 0.2223, 0.8504], ["O", 0.0498, 0.7137, 0.6147], ["O", 0.5381, 0.8969, 0.1445], ["O", 0.4934, 0.6417, 0.3432], ["O", 0.1299, 0.3551, 0.945], ["O", 0.3151, 0.3287, 0.5016], ["O", 0.1824, 0.9527, 0.5055], ["Er", 0.7076, 0.3616, 0.4401], ["O", 0.1273, 0.7059, 0.3901], ["O", 0.7071, 0.6872, 0.0994], ["O", 0.8774, 0.919, 0.6639], ["O", 0.9441, 0.9802, 0.4316], ["O", 0.4025, 0.8674, 0.4959], ["Er", 0.2637, 0.4158, 0.0776], ["Er", 0.4971, 0.9021, 0.6672], ["Er", 0.2353, 0.0526, 0.1204], ["Hf", 0.1853, 0.3373, 0.3654], ["O", 0.1068, 0.7056, 0.8668], ["Er", 0.0259, 0.518, 0.889], ["Hf", 0.5597, 0.1951, 0.698], ["O", 0.0922, 0.4629, 0.4802], ["Er", 0.9204, 0.1445, 0.3102], ["O", 0.8754, 0.8538, 0.9085], ["Er", 0.8193, 0.7585, 0.2395], ["O", 0.74, 0.13, 0.39], ["Er", 0.7808, 0.0221, 0.7991], ["O", 0.5737, 0.5052, 0.5395], ["O", 0.3186, 0.8309, 0.7356], ["Er", 0.4867, 0.5721, 0.7317], ["O", 0.4697, 0.7149, 0.8889], ["O", 0.0661, 0.3993, 0.7169], ["O", 0.649, 0.527, 0.8263], ["O", 0.3439, 0.5737, 0.5753], ["O", 0.6908, 0.3141, 0.6322], ["O", 0.9118, 0.2522, 0.1433], ["Hf", 0.9798, 0.7925, 0.7678], ["O", 0.0657, 0.0544, 0.2043], ["O", 0.4752, 0.0666, 0.3223], ["O", 0.2476, 0.6177, 0.0617], ["Er", 0.4913, 0.2636, 0.9494], ["Hf", 0.9756, 0.6222, 0.4771], ["Er", 0.2569, 0.0185, 0.8162], ["O", 0.3389, 0.2142, 0.058], ["O", 0.6464, 0.8878, 0.8534], ["O", 0.8704, 0.6183, 0.7954], ["O", 0.8623, 0.4822, 0.576], ["Hf", 0.7793, 0.4463, 0.7458]]}, "run_times": ["r²SCAN and HSE06 on the channel's crystal in our DFT code (8 atoms): 9 s on 16 vCPUs (AMD EPYC).", "melt, quench and vibrations of the glass with PET-MAD, 6 runs (98 atoms): 1,581 to 2,340 s each on 4 vCPUs (AMD EPYC).", "r²SCAN relaxation of the glass in our DFT code, 6 runs (98 atoms): 238 to 460 s each on 16 vCPUs (AMD EPYC, Intel Xeon).", "levels of the glass in our DFT code, once with HSE06 and twice with dielectric-dependent PBE0, 6 runs (98 atoms): 352 to 919 s each on 16 vCPUs (AMD EPYC, Intel Xeon).", "melt and quench of the insulator on the channel with PET-MAD, 10 runs (227 atoms): 601 to 1,592 s each on 16 vCPUs (AMD EPYC, Intel Xeon).", "r²SCAN relaxation of the stack in our DFT code, 10 runs (227 atoms): 110 to 354 s each on 16 vCPUs (AMD EPYC, Intel Xeon)."]}